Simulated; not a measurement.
{"formula": "Mg2Ti3O8", "space_group": "P6_3mc", "property": "spin–orbit splittings at the band edges", "method": {"name": "r²SCAN with spin–orbit coupling", "program": "dft", "known_error": "In our tests on 11 semiconductors with no atom heavier than tellurium, r²SCAN's split-off energies were typically 5% under the measured ones (in Carrier and Wei, arXiv:cond-mat/0403409), while its gaps are usually too narrow, and its spin splittings have had only one test against measurement (Sakano et al., arXiv:1205.3005)."}, "notes": ["The bands, and so the gap, were made self-consistent with spin–orbit coupling, with no atom moved.", "Coordinates of k are in the reciprocal axes of the conventional cell.", "The remaining notes are on the crystal's structure and ground state.", "In a wide-gap oxide of Ti, V, Nb, Ta, Mo or W, the gap in r²SCAN is typically 0 to 15% below the measured edge of absorption, by our tests."], "caution": "The crystal's structure or ground state is in some doubt; see the notes after the results.", "values": {"r²SCAN_gap_without_the_coupling_eV": 3.17, "r²SCAN_gap_with_the_coupling_eV": 3.17, "valence_top_at": "near k = (0.21, 0.17, 0)", "conduction_bottom_at": "Γ", "valence_spin_splitting_meV": 1, "conduction_spin_splitting_meV": 0}, "structure": {"cell": {"a": 5.915, "c": 9.341}, "sites": [["Mg", "2b", "1/3", "2/3", 0], ["Mg", "2b", "1/3", "2/3", 0.3931], ["Ti", "6c", 0.1628, 0.8372, 0.6726], ["O", "2a", 0, 0, 0.0649], ["O", "2b", "1/3", "2/3", 0.7856], ["O", "6c", 0.1634, 0.8366, 0.2713], ["O", "6c", 0.4811, 0.5189, 0.5503]], "relaxed_in": "r²SCAN", "starting_structure": "a calculated one from the Materials Project"}, "ground_state": {"method": "r²SCAN", "program": "dft", "energy_above_hull_meV_per_atom": 48, "magnetic_order": "none"}, "notes_on_the_results": {"notes": ["Without the coupling, neither edge is a threefold level that lies clear of the other bands, so no split-off energy is given.", "Spins at the valence edge: the band's two branches lie 1.4 meV apart. The edge is a valley away from the k-points at which time reversal makes them meet, so it has no linear coefficient.", "Spins at the conduction edge: the band's two branches lie within 1 meV of each other. At Γ the level is fourfold, or nearly, so no one linear coefficient describes it.", "The remaining notes are on the crystal's structure and ground state.", "Learned potentials relaxed some other structures of this formula and put them higher, and DFT didn't calculate them, so one may still be lower."]}, "run_times": {"this_property": ["r²SCAN+SOC single point with band energies (26 atoms, 48 k-points, with a search for the band edges over many further k-points): 45 s on 16 vCPUs (AMD EPYC)."]}}